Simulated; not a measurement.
{"formula": "Nb3Se5Cl7", "space_group": "P2_1/m", "property": "an insulator's quasiparticle gap, as photoemission measures it", "method": {"name": "a repeat of G₀W₀, starting from the crystal as relaxed in r²SCAN+rVV10", "program": "VASP 6.6.1", "settings": {"start": "r²SCAN"}, "as_run": ["G₀W₀ was repeated only on a coarser k-mesh and with the smaller bases, with no estimate of the repeat's own error. The corrections for finer meshes and for the largest basis are our DFT code's in both results, and are unchecked."], "by_quantity": ["band gap, least direct gap: G₀W₀ from r²SCAN"], "the_first_calculation_in_general": "One step of many-body perturbation theory corrects a starting functional's band edges for screened exchange and correlation. Excitons, phonons and spin–orbit coupling, which usually lower absorption edges, are left out. Started from r²SCAN it averaged 0.1 eV above 24 simple solids' measured gaps, and started from HSE06 0.3, scattering by 0.2. From r²SCAN, shallow filled d levels left gaps too narrow, by 1.4 eV in CuCl and 0.5 in ZnO, probably partly because our basis is incomplete. Our DFT code calculates the quasiparticle levels. Our own scripts extrapolate them in plane waves and k-points, interpolate the corrections onto the crystal's denser bands, and for heavy atoms may estimate spin–orbit coupling from its effect in r²SCAN."}, "notes": ["VASP repeated G₀W₀ from r²SCAN on the ground state's structure, with its own PAW files, on 1 k-point. A band edge lies off that mesh, so the two codes are taken to differ there as they do on it. VASP also repeated the runs that extrapolate the basis, up to a cutoff of 165 eV in the screening, on a coarse mesh. The corrections for finer meshes and higher cutoffs are our DFT code's."], "caution": "Some of these results are doubtful; see the notes after them.", "structure": {"cell": {"a": 7.62, "b": 12.661, "c": 8.093, "beta": 106.88}, "sites": [["Nb", "2e", 0.0958, 0.25, 0.018], ["Nb", "4f", 0.4769, 0.1096, 0.4405], ["Se", "2e", 0.0719, 0.25, 0.7322], ["Se", "4f", 0.2112, 0.5298, 0.3728], ["Se", "4f", 0.3131, 0.026, 0.6548], ["Cl", "2e", 0.2103, 0.25, 0.3713], ["Cl", "2e", 0.5547, 0.25, 0.6833], ["Cl", "2e", 0.6754, 0.25, 0.3525], ["Cl", "4f", 0.1078, 0.6171, 0.9613], ["Cl", "4f", 0.3526, 0.1169, 0.0984]], "relaxed_in": "r²SCAN+rVV10", "starting_structure": "a measured one from the Crystallography Open Database"}, "values": {"band_gap_by_G₀W₀_from_r²SCAN_in_eV": 2.27, "least_direct_gap_by_G₀W₀_from_r²SCAN_in_eV": 2.3, "excess_of_the_least_direct_gap_over_the_band_gap_by_G₀W₀_from_r²SCAN_in_eV": 0.03}, "notes_on_the_results": {"notes": ["Band gap by G₀W₀: 2.27 eV with VASP's runs in place of those of our DFT code, against 2.24 from our DFT code alone. The least direct gap is 2.30 eV, against 2.29.", "G₀W₀ was repeated only on a coarser k-mesh and with the smaller bases, with no estimate of the repeat's own error. The corrections for finer meshes and for the largest basis are our DFT code's in both results, and are unchecked."]}, "run_times": {"this_calculation": ["VASP, G₀W₀@r²SCAN quasiparticle energies with their ground state, 3 runs (30 atoms, 1 k-point): from 16 min (2,040 bands, 105 eV screening cutoff) to 33 min (3,780 bands, 165 eV screening cutoff) on 60 vCPUs, summing to 65 min."]}}